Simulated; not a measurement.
{"step": "P(CH3)3* → P(CH3)2* + CH3*", "face": "θ-CuAl₂(001)", "about": "Part of a network of reactions for the thermal atomic layer deposition of CuAl2 on itself. The slab was cut from the crystal at rev-vdW-DF2's lattice (a = 6.044, c = 4.870 Å), and is 7.1 Å thick, with its lowest 55% of atoms held and Al outermost. In rev-vdW-DF2 it had the lowest surface energy of 29 endings of 9 low-index faces that aren't polar, each in its smallest cell, at chemical potentials midway between those of the film's equilibria with its two neighbouring solids. In rev-vdW-DF2's tests of this slab with Cl, CO and an adatom, a finer k-mesh than the energies' moved an energy of adsorption by up to 0.07 eV (5.8%), a wider cell (where the site was the same) by 0.02 eV (1.8%), and more held layers by 0.10 eV (8.0%), where the percentages are of those energies' mean size. The film is taken to be this form of the crystal, though it may grow in another, or be amorphous.", "method": "Plane-wave PAW DFT in our DFT code. rev-vdW-DF2 made the structures and vibrations, from starts that learned potentials proposed, and r²SCAN+rVV10, optB88-vdW and RPBE are single points on those structures. optB88-vdW is close kin to rev-vdW-DF2, so their agreement shows little, and RPBE has no dispersion, so it binds large fragments too weakly. A star marks what is adsorbed. Each fragment is alone in its cell on a clean face, where a film that grows is crowded and rough. Energies are electronic, with no zero-point energy unless they say so. The slab is Al64Cu24, with its lowest 48 atoms held, in a cell of 1.46 nm² by 25 Å, with a dipole correction. Its k-mesh is 3×3 for structures and 3×3 for energies, which are extrapolated from a Gaussian smearing of 0.2 eV. Each energy had a search for lower electronic states. rev-vdW-DF2's also tested for a magnet, and the other methods have spin only where it found one. Wavenumbers are with the slab held still, so by the reduced mass the stretch of a bond to one of its atoms is too low, by up to about half where that atom is much the lighter. Reactants and products are each at their lowest found, and apart, from runs that aren't among those timed here. Free molecules and solids were relaxed in rev-vdW-DF2 too, in cells and meshes of their own, and each method has one cutoff for them and the slab. Atoms count as bonded within 1.22 times the sum of their covalent radii plus 0.1 Å, and hollows of different stacking aren't told apart.", "search": "The learned potential PET-MAD began 18 scans and 40 guesses with the bonds half made, and refined the lowest, which it also tried at 24 other places. Another learned potential climbed from 32 copies of the lowest tops. DFT tried 3 of the lowest paths, and a lower one may exist. Moves between sites and conformers are taken to be faster than the step. One calculator jumped between all these structures, which is the likely cause of any warning on its trajectory's energy.", "known_errors": ["Against 15 barriers of small molecules on Ru, Rh, Ir and NiAl, derived from measurements (three are those of functionals that match molecular beams, one of them RPBE), the mean absolute error was 0.41 eV (46% of the mean size) in rev-vdW-DF2, 0.50 (55%) in r²SCAN+rVV10, 0.35 (39%) in optB88-vdW and 0.16 (18%) in RPBE. On average rev-vdW-DF2 put the 7 from the gas 0.56 eV (77%) too low, the 5 splittings on the surface 0.29 eV (31%) too low and the 3 recombinations 0.28 eV (22%) too high. In rev-vdW-DF2, 29 differences between them of over 0.2 eV (0.87 on average) were 58% off, and 86% had the right sign. So rev-vdW-DF2 missed our pass mark (0.2 eV and 25%, with differences under 50% off and 85% right in sign). RPBE met it. Trends between faces are barely tested. No measured case had a halogen, a precursor or a large ligand, or was on Mo or a silicide.", "A random 162 steps were searched again on PET-MAD alone, about three times as hard and from another seed. In rev-vdW-DF2 its top was over 0.1 eV lower (about 14% of a typical barrier) in 24, and that much higher in 11. Only 10 of the lower ones were converged saddles that lead to the products, and those were at most 0.5 eV lower.", "As a test of the program alone, VASP made r²SCAN+rVV10 single points on the same structures for 1099 steps of smaller fragments without spin. Its barriers differed from our DFT code's by a mean 0.004 eV (0.6% of their mean size), and by at most 0.03."], "outcome": "The top is a saddle that was converged on DFT's forces, with a negative curvature along its mode. DFT relaxations from its two sides gave the structures before and after it. Those could stop at 0.05 eV/Å, so either may be a shelf and no true minimum.", "top_above_the_reactants_eV": {"rev-vdW-DF2": 1.59, "r²SCAN+rVV10": 1.73, "optB88-vdW": 1.61, "RPBE": 1.74, "range": "0.15 eV, 9% of their mean size (0.14 eV without RPBE)"}, "top_above_the_free_molecule_eV": {"rev-vdW-DF2": 0.41, "r²SCAN+rVV10": 0.41, "optB88-vdW": 0.39, "RPBE": 1.24, "range": "0.85 eV, 139% of their mean size (0.02 eV without RPBE)", "signs": "agree"}, "reaction_energy_eV": {"rev-vdW-DF2": -0.2, "r²SCAN+rVV10": -0.12, "optB88-vdW": -0.27, "RPBE": -0.29, "range": "0.17 eV, 77% of their mean size (0.15 eV without RPBE)", "signs": "agree"}, "rates": {"about": "By transition-state theory, at kT/h over the highest in free energy of the top and the two sides, with no tunnelling, diffusion or count of equivalent paths. Where two fragments meet, a constant is per site, and is to be multiplied by both coverages. The adsorbate's atoms vibrate harmonically on a rigid slab, with imaginary modes and those under 50 cm⁻¹ raised to that, which understates the entropy of what is loosely bound.", "°C": [200, 300, 400], "forward": {"rev-vdW-DF2_zero_point_change_to_the_top_eV": -0.11, "rev-vdW-DF2_prefactor_over_the_top_at_300_°C_per_s": "7.8e+12", "log10_rate_constant_per_s": {"rev-vdW-DF2": [-3.1, -0.2, 1.8], "r²SCAN+rVV10": [-4.5, -1.4, 0.8], "optB88-vdW": [-3.3, -0.4, 1.7], "RPBE": [-4.6, -1.4, 0.8], "range": [1.5, 1.2, 1.0], "range_without_RPBE": [1.4, 1.2, 1.0]}}, "backward": {"rev-vdW-DF2_zero_point_change_to_the_top_eV": -0.03, "rev-vdW-DF2_prefactor_over_the_top_at_300_°C_per_s": "2.5e+12", "log10_rate_constant_per_s": {"rev-vdW-DF2": [-6.5, -3.1, -0.8], "r²SCAN+rVV10": [-7.1, -3.7, -1.3], "optB88-vdW": [-7.4, -3.9, -1.5], "RPBE": [-8.9, -5.2, -2.5], "range": [2.4, 2.1, 1.7], "range_without_RPBE": [0.9, 0.8, 0.7]}}, "from_the_gas": {"about": "Of an ideal gas that is trapped at every collision, and then either leaves or takes this step, on 15 sites a nm².", "collisions_per_site_and_s_at_10_Pa": [9300.0, 8400.0, 7800.0], "log10_chance_per_collision": {"rev-vdW-DF2": [-7.4, -6.6, -5.9], "r²SCAN+rVV10": [-7.5, -6.6, -6.0], "optB88-vdW": [-7.2, -6.4, -5.8], "RPBE": [-16.3, -13.9, -12.2], "range": [9.1, 7.5, 6.4], "range_without_RPBE": [0.3, 0.2, 0.2]}}}, "in_rev-vdW-DF2": {"apart": {"P(CH3)3*": "P to 1 Al", "CH3*": "C to 1 Al", "P(CH3)2*": "P to 2 Al"}, "along_the_path": {"before": {"eV_against_the_top_on_the_structures_mesh": -1.6, "parting_C1–P5_Å": 1.83, "bonded": "P to 1 Al"}, "top": {"eV_against_the_top_on_the_structures_mesh": 0.0, "parting_C1–P5_Å": 2.37, "bonded": "C to 1 Al; P to 2 Al"}, "after": {"eV_against_the_top_on_the_structures_mesh": -1.39, "parting_C1–P5_Å": 3.46, "bonded": "C to 1 Al; P to 2 Al"}}, "at_the_top": {"bonds_to_the_slab_Å": {"C1–Al(s)": [2.36], "P5–Al(s)": [2.43, 2.54]}, "own_bonds_Å": {"C1–P5": 2.37, "P5–C6": 1.84, "P5–C10": 1.85}, "bader_charge_e": -0.77, "bader_charges_e": {"C1": -0.45, "P5": 0.46, "C6": -0.49, "C10": -0.49}, "work_function_eV": {"clean": 4.06, "with_it": 3.51}, "largest_move_of_a_slab_atom_Å": 0.33, "wavenumbers_cm-1": "409i 51 86 91 94 136 145 154 165 217 229 263 318 525 616 644 686 800 819 849 912 1075 1248 1262 1351 1379 1393 1396 1403 1410 2892 2932 2937 3009 3014 3020 3025 3027 3064", "structure_Å": "C1 0.00 0.00 2.60; H2 -0.98 0.31 2.20; H3 0.03 -1.08 2.76; H4 0.15 0.55 3.53; P5 2.24 0.60 2.09; C6 2.85 -0.64 3.32; H7 2.17 -0.72 4.18; H8 2.96 -1.62 2.83; H9 3.84 -0.30 3.67; C10 2.12 2.12 3.14; H11 1.49 2.86 2.63; H12 1.70 1.90 4.13; H13 3.13 2.54 3.25; Al(s) 0.51 0.09 0.30; Al(s) 3.60 1.09 0.15"}}, "notes": ["No barrier was sought between the gas and its adsorbed state."], "run_times": ["a search for a fragment's poses with the learned potential PET-MAD (101 atoms): 601 s on 16 vCPUs (AMD EPYC).", "a search for a step's saddles with the learned potential PET-MAD (101 atoms): 1,801 s on 16 vCPUs (AMD EPYC).", "rev-vdW-DF2 search for a saddle and its ends in our DFT code, with the learned potential PET-MAD choosing the steps, 2 runs (101 atoms): 1,124 to 1,490 s each on 16 vCPUs (AMD EPYC).", "rev-vdW-DF2 relaxation of a slab in our DFT code (88 atoms): 45 s on 16 vCPUs (AMD EPYC).", "rev-vdW-DF2 single point on a slab in our DFT code, with a search for lower electronic states, 3 runs (88 to 101 atoms): 29 to 364 s each on 16 vCPUs (AMD EPYC).", "r²SCAN+rVV10 single point on a slab in our DFT code, with a search for lower electronic states, 2 runs (88 to 101 atoms): 112 to 223 s each on 16 vCPUs (AMD EPYC).", "optB88-vdW single point on a slab in our DFT code, with a search for lower electronic states, 2 runs (88 to 101 atoms): 32 to 65 s each on 16 vCPUs (AMD EPYC).", "RPBE single point on a slab in our DFT code, with a search for lower electronic states, 2 runs (88 to 101 atoms): 34 to 47 s each on 16 vCPUs (AMD EPYC).", "searches for saddles and their ends with a learned potential, and not DFT (101 atoms): 17 s on one shared H100.", "rev-vdW-DF2 force constants of an adsorbate by finite differences in our DFT code, 3 runs (101 atoms): 789 to 1,160 s each on 16 vCPUs (AMD EPYC)."]}